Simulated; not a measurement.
{"formula": "Ce3Au3Bi4", "space_group": "I-43d", "property": "magnetic ground state among collinear orders", "method": {"name": "r²SCAN+rVV10", "program": "dft", "known_error": "On compounds of Ce, Yb and the actinides in our tests, it told rightly whether a magnet has a net moment or is an antiferromagnet in 29 of 41, and gave moments to 30 of 43 that have no magnetic order. Its competing phases and elements may have used any of our builds. Put on one zero, their energies agreed within 0.13 meV per atom in nine of ten, but about one magnetic run in fifty ended in another state."}, "notes": ["The moments are spins alone, and a site's is that within a sphere whose radius is about 0.4 of its atom's shortest bond.", "r²SCAN leaves the 4f electron of trivalent Ce at the Fermi level, which can make an insulator a metal. A partly filled 4f shell has several states in r²SCAN, and a calculation can end in one that is up to 0.1 eV per atom above the lowest.", "The ground state leaves out spin–orbit coupling, which may narrow or close its gap.", "In our tests on intermetallic compounds and pnictides of trivalent Ce, HSE06 narrowed the gap in over a third, and widened it in most others. So the gap in r²SCAN+rVV10 can be too wide as well as too narrow.", "The moment on Ce is the spin alone, without the orbital moment, which opposes the spin and is usually larger."], "caution": "Some of these results are doubtful; see the notes after them.", "structure": {"cell": {"a": 10.264}, "sites": [["Ce", "12a", 0.375, 0, 0.25], ["Au", "12b", 0.875, 0, 0.25], ["Bi", "16c", 0.0882, 0.0882, 0.0882]], "relaxed_in": "r²SCAN+rVV10", "starting_structure": "a calculated one from the Materials Project"}, "values": {"magnetic_order": "antiferromagnetic", "kind_of_order_is_decided_in_this_method": false, "net_moment_μB_per_formula_unit": 0.0, "site_moments_μB": {"Ce": [1.02, -1.02]}, "list_of_orders": [{"order": "the ground state's order (spins opposed in half of the Ce–Ce pairs at 4.80 Å and all at 5.74 Å)", "energy_meV_per_magnetic_atom": -192}, {"order": "spins opposed in 2/3 of the Ce–Ce pairs at 4.80 Å and half at 5.74 Å", "energy_meV_per_magnetic_atom": -191}, {"order": "spins opposed in half of the Ce–Ce pairs at 4.80 Å and 2/3 at 5.74 Å", "energy_meV_per_magnetic_atom": -190}, {"order": "spins opposed in 2/3 of the Ce–Ce pairs at 4.80 Å and 1/3 at 5.74 Å", "energy_meV_per_magnetic_atom": -190}, {"order": "parallel spins", "energy_meV_per_magnetic_atom": 0}]}, "measured": ["The measured magnetic order is antiferromagnetic, down to 1.8 K, by magnetic susceptibility and heat capacity, on a single crystal (Ajeesh et al., arXiv:2309.02559, 2023).", "A real order can be non-collinear, or repeat over a longer distance than any of the few arrangements that are calculated."], "ground_state": {"method": "r²SCAN+rVV10", "program": "dft", "energy_above_hull_meV_per_atom": 0}, "notes_on_the_results": {"notes": ["By their coarse meshes of k-points, the list's energies can be several meV off.", "With no atom moved, an order that alternates from cell to cell lies 6.5 meV per Ce lower than the order that the search found.", "The magnetic order is undecided, since the lowest states are too close to rank with confidence. One of them has a net moment of 1.0 μB per formula unit, and the values are for another. Spins are opposed in half of the Ce–Ce pairs at 4.80 Å and in all at 5.74 Å. The spins form alternating (111) layers, 1.5 Å apart.", "This is the lowest state found from nine collinear starts. The list's distances and energies, per Ce, are from rougher runs with fewer k-points, on the structure relaxed from parallel spins. With the full k-points, and relaxed only where that promised a gain, this state lies 193 meV per Ce below parallel spins. Relaxing this order promised next to no gain, so its structure is the one to which the parallel start relaxed. The gap depends on the order: in r²SCAN+rVV10 and on the same k-points, another state, with a net moment of 1.0 μB per formula unit, has a gap that is 0.05 eV narrower. The list leaves out further states, from −188 up. In the list, the state at 0 is a metal.", "Started afresh as the opposed orders were, parallel spins lie at −188 meV per Ce too, with another filling of the orbitals. So the differences from parallel spins in the list aren't couplings of the spins, and the order is in doubt.", "A further run with spin–orbit coupling didn't finish."]}}